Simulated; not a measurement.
{"formula": "C3H5ClN2O", "space_group": "P2_1/c", "property": "orbital make-up of the electronic states", "method": {"name": "r²SCAN+rVV10, with Löwdin's projections of the states", "program": "our DFT code", "known_error": "In our tests on 61 crystals, our DFT code and VASP agreed within 0.05 eV on a centre and 1 point on a share nine times in ten, but another choice of orbitals often changes a share by 10 to 60% of itself, and typically moves a centre by 0.1 eV, or by 0.3 for an early metal's d and 0.7 for a metal's p."}, "notes": ["Our DFT code projects the states on free atoms' orbitals, made orthogonal by Löwdin's method, and our own script averages over energy, so counts and shares are approximate.", "A shell's centre is the mean energy of the middle 80% of its filled states, over all its element's atoms, and its marks are the means around their 10% and 90% points. Its count includes its share of the bonds, so a formally empty shell has one too.", "Energies are from the valence-band top, and states are counted down to −12 eV. A shell may have gaps between its marks, so its centre is a mean and needn't be a level. Weight in a distant band can pull a mark far out, and the centre too.", "The shares of the highest filled and the lowest empty state are means over any states that are degenerate with them. Those within 0.3 eV can differ, since a flatter band nearby can outweigh that state.", "The rest of the states lies in shells that aren't named, such as most elements' outer s, or in no orbital, as between the atoms.", "The remaining notes are on the crystal's structure and ground state.", "In a crystal of molecules, the gap in r²SCAN+rVV10 was typically 35 to 45% narrower than by G₀W₀ in our tests."], "caution": "Some of these results are doubtful; see the notes after them.", "values": {"filled_shells": {"C 2p": {"electrons_per_atom": 2.7, "centre_eV": -5.0, "lower_mark_eV": -9.8, "upper_mark_eV": -0.4}, "H 1s": {"electrons_per_atom": 0.6, "centre_eV": -6.92, "lower_mark_eV": -10.4, "upper_mark_eV": -4.6}, "O 2p": {"electrons_per_atom": 4.5, "centre_eV": -4.27, "lower_mark_eV": -9.4, "upper_mark_eV": -1.4}, "N 2p": {"electrons_per_atom": 3.2, "centre_eV": -6.38, "lower_mark_eV": -10.7, "upper_mark_eV": -1.7}, "Cl 3p": {"electrons_per_atom": 5.7, "centre_eV": -0.47, "lower_mark_eV": -1.3, "upper_mark_eV": -0.2}}, "shares_within_0.3_eV_of_the_valence_band_top_percent": {"Cl 3p": 63, "C 2p": 28, "O 2p": 4, "N 2p": 4, "the rest": 1}, "shares_within_0.3_eV_of_the_conduction_band_bottom_percent": {"C 2p": 54, "N 2p": 34, "H 1s": 3, "O 2p": 1, "the rest": 8}, "shares_of_the_highest_filled_state_percent": {"Cl 3p": 61, "C 2p": 35, "N 2p": 2, "O 2p": 1, "the rest": 1}, "shares_of_the_lowest_empty_state_percent": {"C 2p": 54, "N 2p": 31, "H 1s": 6, "O 2p": 1, "the rest": 9}}, "structure": {"cell": {"a": 4.178, "b": 10.614, "c": 11.509, "beta": 108.26}, "sites": [["C", "4e", 0.1194, 0.0765, 0.2067], ["C", "4e", 0.2203, 0.5523, 0.8673], ["C", "4e", 0.3637, 0.6022, 0.7863], ["H", "4e", 0.0515, 0.2054, 0.4055], ["H", "4e", 0.0174, 0.1523, 0.1438], ["H", "4e", 0.2112, 0.5838, 0.9551], ["H", "4e", 0.3713, 0.5374, 0.6133], ["H", "4e", 0.5001, 0.6885, 0.7893], ["O", "4e", 0.1119, 0.6354, 0.1366], ["N", "4e", 0.0719, 0.0581, 0.3147], ["N", "4e", 0.2998, 0.5208, 0.6895], ["Cl", "4e", 0.3987, 0.1788, 0.9805]], "relaxed_in": "r²SCAN+rVV10", "starting_structure": "a measured one from the Crystallography Open Database"}, "ground_state": {"method": "r²SCAN+rVV10", "program": "our DFT code", "energy_above_hull_meV_per_atom": 346, "magnetic_order": "none"}, "notes_on_the_results": {"notes": ["What a shell has below the lowest energy that is counted, as in the 2s bands of N, O and F, is left out, so its count can be short. That limit may run through a band here, so the marks and centres of H 1s and N 2p may depend on it."]}, "run_times": {"this_property": ["Our DFT code, r²SCAN+rVV10 single point with density of states (48 atoms, 54 k-points, 390-point k-mesh for the density of states): 87 s on 16 vCPUs (Intel Xeon)."]}}